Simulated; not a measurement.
{"formula": "CaTe2O5", "space_group": "P2_1/c", "property": "point defect", "of": {"defect": "interstitial O"}, "method": {"name": "r²SCAN supercell at one k-point, searched from several starting structures in PBEsol, relaxed in VASP, given its energies by single points in our DFT code, corrected for its size, and set against HSE06's band edges", "program": "VASP 6.6.1 for the supercells' structures, with our DFT code for their energies, our DFT code for the band edges and the permittivity, and pydefect 0.10.1 for the correction", "known_error": "This sort of defect wasn't checked systematically, but donors' levels deeper than 0.1 eV were 0.4 eV from measured ones on average, and anion vacancies' 0.6 eV; formation energies were 0.5 eV off for Schottky and Frenkel pairs, nearly all in halides, and a like calculation of neutral oxygen vacancies was 0.8 eV off. All those tests but the oxygen vacancies' had VASP's energies for the supercells, and not our DFT code's. The cells weren't relaxed again in our DFT code, which would usually change the energies only slightly."}, "notes": ["Charges from +2 to −2 were calculated, in a supercell of 64 atoms whose images lie 11.1 Å apart. There, at one mean-value k-point, away from Γ, VASP relaxed 16 defect structures with PBEsol, and then, with r²SCAN, the best at each charge that the defect held. A relaxation stops, often at its first step in the second functional, once it is predicted to gain under 4 meV more in the first or 8 meV in the second, and that gain is counted. One that runs out of steps may have up to 50 meV left. The size correction (after Kumagai and Oba) uses a static permittivity of 8.5 to 19.4 by axis.", "The remaining notes are on the crystal's structure and ground state.", "The gap in r²SCAN is typically 20 to 30% too narrow, by our tests."], "structure": {"cell": {"a": 9.469, "b": 5.735, "c": 11.093, "beta": 114.76}, "sites": [["Ca", "4e", 0.0221, 0.2012, 0.1396], ["Te", "4e", 0.2612, 0.6809, 0.2215], ["Te", "4e", 0.3492, 0.143, 0.4901], ["O", "4e", 0.1171, 0.6428, 0.5866], ["O", "4e", 0.1391, 0.511, 0.2855], ["O", "4e", 0.2043, 0.522, 0.8453], ["O", "4e", 0.2253, 0.0883, 0.5977], ["O", "4e", 0.4779, 0.6066, 0.0909]], "relaxed_in": "r²SCAN", "starting_structure": "a measured one from the Crystallography Open Database"}, "values": {"host_band_gap_eV": 4.72, "stable_charges": [2, 0, -2], "transition_levels": [{"charges": "+2/0", "above_valence_band_eV": 0.53, "below_conduction_band_eV": 4.18}, {"charges": "0/-2", "above_valence_band_eV": 2.6, "below_conduction_band_eV": 2.12}], "formation_energy_with_fermi_level_at_valence_band_top_eV": {"+2": -0.06, "+1": 1.08, "0": 1.0, "-2": 6.2}, "formation_energy_with_fermi_level_in_mid_gap_eV": 1.0, "growth_for_these_energies": {"favours_the_defect": "most", "chemical_potentials_from_elements_at_0_K_eV": {"O": -1.1}, "in_equilibrium_with": ["O₂ gas at 1000 K and 1 bar"]}, "opposite_growth": {"chemical_potentials_from_elements_at_0_K_eV": {"O": -1.68}, "in_equilibrium_with": ["elemental Te", "solid Ca₄Te₅O₁₄ from the Materials Project"], "adds_to_formation_energy_eV": 0.58}}, "ground_state": {"method": "r²SCAN", "program": "our DFT code", "energy_above_hull_meV_per_atom": 0, "magnetic_order": "none"}, "notes_on_the_results": {"notes": ["Aligned by the mean electrostatic potential, HSE06's valence-band top lies 0.56 eV below r²SCAN's, and its conduction-band bottom 0.28 eV above r²SCAN's, whose gap is 3.87 eV with the supercell's settings. These values leave out spin–orbit coupling, which hardly changes the ground state's gap. Unless it is said below, a deep level stays put while those edges move, so its depth changes by that edge's shift.", "The formation energies and levels are from single points in our DFT code with r²SCAN, at the same k-point, on the structures that VASP relaxed: the perfect cell's and the defect's at charges of +2, +1, 0, −1 and −2, and also as the trapped hole distorts it. The elements' energies are our DFT code's too, as the chemical potentials are. The structures, the spins, the orbitals that decide which states count and the relaxation that follows a capture are VASP's. So are r²SCAN's own gap and band edges above, and the energy by which the perfect crystal traps a carrier, which therefore compares only roughly with the energies here.", "The level (+2/0) takes more than one electron at once (negative U), and there the charge +1 lies 0.61 eV higher. The level (0/−2) takes more than one electron at once (negative U), and there the charge −1 lies 0.17 eV higher with its hole self-trapped (and its self-interaction taken out).", "At a charge of −2, it has 1 Te at 1.86 Å. At a charge of 0, it has 1 Te at 1.80 Å. At a charge of +2, it has 1 O at 1.46 Å.", "From its element at 0 K, whatever else that would form, it costs 1.10 eV less.", "The following capture's numbers are only for information, and aren't settled, since one of its two states is never stable. At a charge of −1 the defect can capture an electron from the conduction-band bottom, which frees 2.28 eV. The atoms then move, by 4.5 amu^½ Å in mass-weighted distance, and give 1.50 eV to phonons, so the emission peaks at 0.79 eV. Of that relaxation, 0.50 eV is the correction for the cell's size, mostly for the ions' polarisation beyond it. The motion and its forces are only those within the cell. By the forces that set off that motion, the phonons' mean energy is 55 meV, and so the Huang–Rhys factor is 27. That makes the band 0.68 eV wide at half its height in the cold, and 0.76 eV at 300 K. The two states' parabolas cross 0.10 eV up, which is the classical barrier to capture without light. Any error in HSE06's gap passes into these energies. This capture is at the level (−1/−2), 2.43 eV above the valence-band top and 2.28 eV below the conduction-band bottom. That isn't among the levels above, since the state at a charge of −1 misses being stable by 0.17 eV where it comes nearest. In that state the hole traps itself. 28% of its orbital is on one O, with 25% on one Te and 22% on another O nearby. The first O's 2 bonds to Te, of 1.86 to 2.43 Å, change by between −0.41 and +0.19 Å. The angle between those two bonds opens from 118° to 133°. Another bond of 2.52 Å, between one O and one Te, shortens by 0.42 Å.", "With the Fermi level at the valence-band top, the formation energy is 3.77 eV at a charge of −1. By these runs that charge is never stable.", "O₂ is taken as no richer than at 1000 K and 1 bar, and all else is at 0 K. With the Fermi level less than 0.03 eV above the valence-band top, or less than 1.62 eV below the conduction-band bottom, its energy is below zero, so it would form until it had pushed the Fermi level back.", "The level (+2/0) lies inside r²SCAN's own valence band, and would leave the gap if it moved with that edge to HSE06's. By this method, the last hole at a charge of +2 is bound hardly more deeply, if at all, than one that traps itself in the perfect crystal, which gains 0.78 eV with its self-interaction avoided. So it may belong or pass to the host, and that charge may not be stable. Only its likeliest places were calculated, so a lower one may have been missed. Only the nearest neighbours are listed, so longer bonds may be left out. HSE06 often makes so wide a gap too narrow, by a few tenths of an eV or, in the widest, by over 2 eV, so levels may lie further from one edge or both than is given, and one just inside the true gap may be missed. The edges' error also passes into the formation energies of charged states, and of those with a shallow or localised carrier."]}, "run_times": {"this_property": ["Our DFT code, r²SCAN single point (32 atoms, 16 k-points): 23 s on 4 vCPUs (Intel Xeon 6975P-C).", "Our DFT code, HSE06 single point with band energies (32 atoms, 12 k-points, bands at 1 k-point): 3.1 min on 16 vCPUs (AMD EPYC).", "Our DFT code, r²SCAN single point with band energies (32 atoms, 45 k-points, bands at 4 k-points): 37 s on 16 vCPUs (Intel Xeon).", "Our DFT code, r²SCAN DFPT Γ-point phonons, permittivity and Born charges with their ground state (32 atoms, 16 k-points, further k-points of its own for the field's response): 2.4 min on 16 vCPUs (Intel Xeon).", "pydefect, finite-size charge corrections, 23 runs: 2 to 5 s each on 4 vCPUs, summing to 62 s.", "Our DFT code, r²SCAN single point, 7 runs (1 k-point): from 51 s (64 atoms) to 2.2 min (65 atoms) on 4 vCPUs (Intel Xeon), summing to 9.1 min.", "Our DFT code, r²SCAN single point with band energies (32 atoms, 45 k-points, bands at 12 k-points): 99 s on 4 vCPUs (Intel Xeon).", "Its runs, timed or not, include those on the perfect crystal, and any on an element, but not those behind its hull of competing phases."]}}